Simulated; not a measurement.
{"formula": "SiC", "space_group": "P6_3mc", "property": "point defect", "of": {"defect": "W on Si's site", "site": ["Si", "2a", 0, 0, 0]}, "method": {"name": "r²SCAN supercell at one k-point, searched from several starting structures in PBEsol, corrected for its size, and set against HSE06's band edges, with the energies of the states that are stable or nearly so from a larger supercell of 184 atoms", "program": "VASP 6.6.1, with our DFT code for the band edges and the permittivity, and pydefect 0.10.1 for the correction", "known_error": "Twenty-nine levels of Ti to Cu, nearly all in tetrahedral semiconductors, were 0.2 eV from measured ones on average, but both in gaps of over 3.5 eV were 0.8 too high; formation energies were 0.5 eV off for Schottky and Frenkel pairs, nearly all in halides, and a like calculation of neutral oxygen vacancies was 0.8 eV off; those tests had no larger supercell and no 4d or 5d guest."}, "notes": ["Where W has a partly filled d or f shell, its levels are less sure, since r²SCAN misplaces such a shell.", "Each charge's spin was chosen at a k-point that splits degenerate levels, and in PBEsol unless another came close there, so a higher one may be the true one. Only the nearest neighbours are listed, so longer bonds may be left out. An element's sites are numbered in the order in which the structure lists them. HSE06 often makes so wide a gap too narrow, by a few tenths of an eV or, in the widest, by over 2 eV, so levels may lie further from one edge or both than is given, and one just inside the true gap may be missed. The edges' error also passes into the formation energies of charged states, and of those with a shallow or localised carrier.", "Spin–orbit coupling is left out, though it is strong in the 5d shell of W, so any level or spin that involves that shell is less sure.", "The remaining notes are on the crystal's structure and ground state.", "A crystal with this formula and space group has been made, but this one began from another, predicted structure, and needn't have the same arrangement of atoms.", "The gap in r²SCAN is typically 20 to 30% too narrow, by our tests."], "caution": "Some of these results are doubtful; see the notes after them.", "structure": {"cell": {"a": 3.078, "c": 10.076}, "sites": [["Si", "2a", 0, 0, 0], ["Si", "2b", "1/3", "2/3", 0.2501], ["C", "2a", 0, 0, 0.1874], ["C", "2b", "1/3", "2/3", 0.4381]], "relaxed_in": "r²SCAN", "starting_structure": "a calculated one from the Alexandria database"}, "values": {"host_band_gap_eV": 3.14, "stable_charges": [2, 1, 0], "transition_levels": [{"charges": "+2/+1", "above_valence_band_eV": 1.21, "below_conduction_band_eV": 1.93}, {"charges": "+1/0", "above_valence_band_eV": 1.8, "below_conduction_band_eV": 1.34}], "formation_energy_with_fermi_level_at_valence_band_top_eV": {"+2": 1.34, "+1": 2.55, "0": 4.35, "-1": 7.61, "-2": 11.45}, "formation_energy_with_fermi_level_in_mid_gap_eV": 4.12, "growth_for_these_energies": {"favours_the_defect": "most", "chemical_potentials_from_elements_at_0_K_eV": {"W": -0.35, "Si": -0.6}, "in_equilibrium_with": ["solid WC from the Materials Project"]}, "unpaired_electrons": {"+2": 0, "+1": 1, "0": 2}, "capture_of_a_carrier": {"charge_before": 0, "captures": "hole", "zero_phonon_line_eV": 1.8, "relaxation_energy_eV": 0.34, "mean_phonon_energy_meV": 91, "huang_rhys_factor": 3.8, "classical_barrier_to_nonradiative_capture_eV": 1.54, "emission_peak_if_radiative_eV": 1.46, "emission_width_at_300_K_eV": 0.43}}, "measured": ["Measured on SiC (4H, P63mc): defect level below the conduction band 1.45 eV (for W, deep donor (+/0), approximate optical photoionization threshold, photo-induced absorption threshold)."], "ground_state": {"method": "r²SCAN", "program": "our DFT code", "energy_above_hull_meV_per_atom": 0, "magnetic_order": "none"}, "notes_on_the_results": {"notes": ["Charges from +2 to −4 were calculated, in a supercell of 96 atoms whose images lie 10.1 Å apart. There, at one mean-value k-point, away from Γ, VASP relaxed 62 defect structures with PBEsol, and then, with r²SCAN, the best at each charge that the defect held. A relaxation stops, often at its first step in the second functional, once it is predicted to gain under 4 meV more in the first or 8 meV in the second, and that gain is counted. One that runs out of steps may have up to 50 meV left. The size correction (after Kumagai and Oba) uses a static permittivity of 9.8 to 10.4 by axis. Each of two sites of Si had its own search through the charges. The numbers here are for the site Si1, on which the defect costs least in r²SCAN, to within 0.05 eV, at a charge of 0.", "Aligned by the mean electrostatic potential, HSE06's valence-band top lies 0.49 eV below r²SCAN's, and its conduction-band bottom 0.04 eV above r²SCAN's, whose gap is 2.61 eV with the supercell's settings. Unless it is said below, a deep level stays put while those edges move, so its depth changes by that edge's shift.", "With r²SCAN, VASP also relaxed the states that are stable or nearly so in a larger supercell, of 184 atoms whose images lie 13.0 Å apart, and corrected them likewise. That changed their energies by −0.07 eV at +2, −0.05 eV at +1, −0.06 eV at 0 and −0.02 eV at −1. The results include those changes, while the structures, the relaxation that follows a capture and any other state's energy are the first cell's. Counting from the valence-band top, the first cell alone gave (+2/+1) at 1.19 eV; (+1/0) at 1.80 eV.", "No negative state was found to be stable in the gap (though the crossing (0/−1) lies only 0.12 eV inside the conduction band).", "At a charge of +2, it has 4 C at 1.96 Å, where Si had 4 C at 1.88 Å. At a charge of +1, with one unpaired electron and 82% of the atoms' spin on one W, it has 4 C at 1.98 to 2.01 Å, where Si had 4 C at 1.88 Å. At a charge of 0, with two unpaired electrons and 84% of the atoms' spin on one W, it has 4 C at 2.03 to 2.08 Å, where Si had 4 C at 1.88 Å.", "At a charge of 0 the defect can capture a hole from the valence-band top, which frees 1.80 eV. The atoms then move, by 0.8 amu^½ Å in mass-weighted distance, and give 0.34 eV to phonons, so the emission peaks at 1.46 eV. Of that relaxation, 0.10 eV is the correction for the cell's size, mostly for the ions' polarisation beyond it. The motion and its forces are only those within the cell. By the forces that set off that motion, the phonons' mean energy is 91 meV, and so the Huang–Rhys factor is 3.8. That makes the band 0.42 eV wide at half its height in the cold, and 0.43 eV at 300 K. The two states' parabolas cross 1.5 eV up, which is the classical barrier to capture without light. Any error in HSE06's gap passes into these energies. Stiff modes rule the phonons' mean energy, so the Huang–Rhys factor is a lower bound. This isn't the light of a transition within W's own d or f shells, which wasn't calculated. In our tests in GaN, this method's emission peaks were 0.15 to 0.9 eV too low.", "The levels on the other site are only for information, and are from r²SCAN's energies in the first supercell, counted from HSE06's valence-band top. On Si2 it costs 0.05 eV more in mid-gap, and has (+2/+1) at 1.21 eV; (+1/0) at 1.78 eV.", "With the Fermi level at the valence-band top, the formation energy is 15.56 eV at a charge of −3 and 20.17 eV at −4. By these runs those charges are never stable, and in a larger cell the defect may not keep them.", "The functionals r²SCAN and HSE06 agree that this defect can turn positive (a donor level), but not on whether it can also turn negative (an acceptor level): in r²SCAN it is stable at a charge of +2, +1 and 0; in HSE06 at +2, +1, 0 and −1. A level counts here however deep it is, and needn't dope the crystal. Of the levels that can be compared, (+2/+1) differs most: r²SCAN and HSE06 put it 39% and 32% of the way up their gaps, and differ by 7% of the gap. These results aren't independent: the hybrid starts from r²SCAN's structures and spins and tries no other charge, and r²SCAN takes HSE06's band edges. The defect wasn't calculated in DD-RSH-CAM.", "Across a series of dopants on Si's site in this crystal, r²SCAN, HSE06 and DD-RSH-CAM agree on the trend of the levels that all three give as values. Among 8 dopants, 39 pairs of those levels have the same charges and lie at least 5% of the gap apart in some functional, and all three put 39 of these pairs in the same order. That leaves out any level that one of them doesn't settle, on which they may agree less. On whether a dopant can turn positive, negative, both or neither anywhere in the gap, they agree for 6 of the 8 whose stable charges all three give."]}, "run_times": {"this_property": ["Our DFT code, r²SCAN single point (8 atoms, 192 k-points): 10 s on 4 vCPUs (Intel Xeon).", "Our DFT code, HSE06 single point with band energies (8 atoms, 192 k-points, bands at 2 k-points): 10 s on 16 vCPUs (Intel Xeon).", "Our DFT code, r²SCAN single point with band energies (8 atoms, 300 k-points, bands at 4 k-points): 7 s on 4 vCPUs (Intel Xeon).", "Our DFT code, r²SCAN DFPT Γ-point phonons, permittivity and Born charges with their ground state (8 atoms, 192 k-points, further k-points of its own for the field's response): 13 s on 16 vCPUs (Intel Xeon).", "pydefect, finite-size charge corrections, 75 runs: 2 to 3 s each on 4 vCPUs, summing to 2.8 min.", "Its runs, timed or not, include those on the perfect crystal, and any on an element, but not those behind its hull of competing phases."]}}